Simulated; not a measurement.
{"formula": "KNaRuBr6", "space_group": "P312", "property": "magnetic ground state among collinear orders", "method": {"name": "r²SCAN+rVV10", "program": "dft", "known_error": "On insulators without a U in our tests, it told rightly whether a magnet has a net moment or is an antiferromagnet in 124 of 135, missed measured ordered moments by 0.4 μB on average, and gave an order to 9 of 22 that really have none. Its competing phases and elements may have used any of our builds. Put on one zero, their energies agreed within 0.13 meV per atom in nine of ten, but about one magnetic run in fifty ended in another state."}, "notes": ["The moments are spins alone, and a site's is that within a sphere whose radius is about 0.4 of its atom's shortest bond. That holds only a third to three quarters of a 4d or 5d ion's spin.", "Without a U, the gap in r²SCAN+rVV10 of a compound with moments on an open d shell can be several times too narrow."], "caution": "Some of these results are doubtful; see the notes after them.", "structure": {"cell": {"a": 7.11, "c": 6.616}, "sites": [["K", "1a", 0, 0, 0], ["Na", "1d", "1/3", "2/3", 0.5], ["Ru", "1f", "2/3", "1/3", 0.5], ["Br", "6l", 0.3885, 0.0425, 0.7201]], "relaxed_in": "r²SCAN+rVV10", "starting_structure": "a calculated one from the Alexandria database"}, "values": {"magnetic_order": "antiferromagnetic", "kind_of_order_is_decided_in_this_method": true, "net_moment_μB_per_formula_unit": 0.0, "site_moments_μB": {"Ru": [1.39, -1.39], "Br": [0.03, -0.03]}, "list_of_orders_from_another_structure_or_filling": [{"order": "the ground state's order (spins opposed in all of the Ru–Ru pairs at 6.62 Å and 2/3 at 7.10 Å)", "energy_meV_per_magnetic_atom": -81}, {"order": "spins opposed in none of the Ru–Ru pairs at 6.62 Å and 2/3 at 7.10 Å", "energy_meV_per_magnetic_atom": -74}, {"order": "spins opposed in all of the Ru–Ru pairs at 6.62 Å and none at 7.10 Å", "energy_meV_per_magnetic_atom": -3.6}, {"order": "parallel spins", "energy_meV_per_magnetic_atom": 0}]}, "ground_state": {"method": "r²SCAN+rVV10", "program": "dft", "energy_above_hull_meV_per_atom": 65}, "notes_on_the_results": {"notes": ["By their coarse meshes of k-points, the list's energies can be several meV off.", "Spins are opposed in all of the Ru–Ru pairs at 6.62 Å and in 2/3 at 7.11 Å. The spins form alternating (101) layers, 4.5 Å apart. With its spins parallel, the net moment is 2.00 μB per formula unit, which counts the spin outside the spheres too.", "This is the lowest state found from seven collinear starts. The list's distances and energies, per Ru, are from rougher runs with fewer k-points, on the structure to which parallel spins first relaxed. With the two compared states relaxed and with the full k-points, this state lies 5.7 meV per Ru below parallel spins. The list leaves out the state without moments, which lies at +492. In the list, the states at −3.6 and 0 are metals.", "Parallel spins gain 80 meV per Ru on leaving the crystal's symmetry, under which the electrons share a degenerate level's orbitals equally. That comes from filling some of those orbitals rather than others, together with the distortion, and mostly from the filling if the atoms hardly move. The comparison of the orders allows for it.", "In its magnetic order, a distortion strains the crystal by up to 0.5% and shifts atoms by up to 0.04 Å, which is averaged out in the structure that is given.", "The list is from before parallel spins gained 80 meV per Ru, so its differences hold much of that gain, and aren't couplings of the spins.", "The ground state leaves out spin–orbit coupling, which is strong on Ru, and can change or remove the moments, and with them the order and any gap."]}}